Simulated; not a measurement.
{"what": "Modifying a surface, as before an etch: added HF, on GaN(0001), with three F for every four top Ga atoms", "coverage": "4 HF molecules in the cell, which is 3.8 per nm², or 1/3 for each (1×1) cell of the unreconstructed face", "series": "The coverage changes, through 1, 2, 4, 6 and 8 in the cell.", "method": "Plane-wave PAW DFT in our DFT code, with a smooth cutoff centred on 570 eV, a Γ-centred 2×2 mesh, a dipole correction, and Gaussian smearing of 0.02 eV, extrapolated to zero. Slabs and gases were relaxed in r²SCAN+rVV10. RPBE, rev-vdW-DF2 and HSE06 are single points on the r²SCAN+rVV10 structures and lattice, and of those only rev-vdW-DF2 has dispersion. The cell keeps the untreated lattice, so a modified layer can be strained. Energies have no zero-point, thermal or spin–orbit terms, and none is a barrier. Each slab's energy had a search for lower electronic states, spin-polarised ones included (a lighter one in HSE06). Each gas is the lowest of a few shapes, in each functional's own lowest spin, which needn't be the measured ground state.", "starting_surface": "Ga₄₈F₉H₉N₄₈, over 104.9 Å². The slab was cut from the bulk crystal, with 4 bilayers, and H on three in four of the back's N atoms, which fills its bands. The lowest 2 bilayers and those H are held. The top's arrangement is the lowest in DFT of several that annealing with the learned potential PET-MAD-S proposed. The slab is undoped, so the field of the crystal's spontaneous polarisation isn't screened by carriers. In the pattern that was calculated for this cell, two F in three lean into uneven bridges.", "search": "Basin hopping with short anneals, on the learned potentials PET-MAD-XS and PET-MAD-S (1.6), which have no spin, tried 6,052 structures, with the added atoms on the surface, in its bonds and beneath it. From the lowest, 200 more were tried on another learned potential. The lowest structures on like materials and at a neighbouring coverage (after a further search) were also tried here, first on a learned potential. The surface's own atoms could move, but none was added or lost. A structure didn't count if a molecule had come off (but for a hydride that hydrogen bonds hold), if two like added atoms had bonded, if one lay among the held atoms, or if it stood over 6 Å above the starting top. DFT calculated 22 of them and relaxed 18, with PET-MAD-S choosing the optimiser's steps. The lowest in this cell needn't be the real surface's form, nor one that it can reach.", "known_errors": "This surface's values haven't been checked against measurements. On elemental metals, r²SCAN+rVV10 overbound 14 measured adatoms by a mean 12% of their bonds (0.41 eV), and RPBE erred by 5%. Against nine measured enthalpies of reactions among main-group gases, the bare electronic energies were off by a mean 2% (0.16 eV) in r²SCAN+rVV10, 8% in RPBE, 5% in rev-vdW-DF2 and 2% in HSE06. Against four of tungsten's fluorides, which also lack spin–orbit coupling, r²SCAN+rVV10 overbound by a mean 7% (0.9 eV). Removal energies haven't been checked against measurements, and aren't etch rates. They can jump by several eV between coverages, with how well the hole heals. Of about 1,600 whose remaining atoms another calculation also reached, a fifth were over 10% lower with the rest in its lowest known form. RPBE's removal energies can be far below the others'. In one test each on Si, TiN and HfO₂, relaxing the slabs in RPBE at its own volume raised them by 1, 5 and 19% (up to 0.65 eV), which closed under a fifth of that difference. A second search, twice as hard and from another seed, ended over 0.05 eV a cell above or below the first in 3 of 78 plain overlayers, and in 33 of 76 rebuilt layers. Those 33 differed by a median 3% of the mean reaction energy (0.04 eV), and four by over 10%. On the same structures and one k-point, VASP differed from our DFT code by a mean 0.7% in both 173 reaction energies (0.01 eV) and 100 removal energies (0.03 eV). Lower structures can still have been missed. A rebuilt layer's shift of levels depends on the structure that its search ended in, which all the methods share. In 76 such layers a second search moved it by a mean 22% (0.24 eV) in r²SCAN+rVV10, and by up to 2 eV, with a change of sign. It moved 78 plain overlayers' shifts by a mean 4%, and seven of those by 0.05 to 0.5 eV.", "lowest_structure_in_r²SCAN+rVV10": "Back bonds broken in the cell: 6 (2 of them to the starting surface's bridging OH, NHₓ or F). Added atoms that lie beneath a neighbour, other than H on N, O or a halogen: 1. Still whole: 1 of the 4 HF. New bonds among the surface's own atoms: 1 Ga–N and 4 Ga–F. Formed, and still on the surface: 1 NH₃ (1 bonded to an atom of the surface).", "reaction_energies_eV (negative is downhill)": [{"reaction": "HF(g) → HF(surface, split or whole)", "mean_from_the_starting_surface": {"r²SCAN+rVV10": -1.69, "RPBE": -0.91, "rev-vdW-DF2": -1.39, "HSE06": -1.32}, "methods_on_its_sign": "they agree", "mean_from_2_to_4_in_the_cell": {"r²SCAN+rVV10": -1.66, "RPBE": -0.91, "rev-vdW-DF2": -1.38, "HSE06": -1.35}}], "taking_off_an_atom": {"about": "The energy to take one atom of the surface into the gas, alone or with ligands from within 5 Å. PET-MAD-S ranked up to 12 unlike atoms that have enough within that reach, mostly with only their own and the nearest others, and DFT relaxed what the easiest of those left behind. That had no further search, so each value is an upper bound on its reaction's energy in this cell. A lone atom was taken from a modified site. Bonds and moves are net changes, since a like atom can drop into the hole. Only these products were tried.", "from_this_surface": [{"leaves_as": "GaF₃(g)", "its_unpaired_electrons_in_r²SCAN+rVV10": 0, "energy_eV": {"r²SCAN+rVV10": 4.72, "RPBE": 2.07, "rev-vdW-DF2": 3.9, "HSE06": 3.33}, "methods_on_the_sign": "they agree", "bonds_cut": {"Ga–N": 2, "Ga–F": 4}, "net_bonds_gained_by_the_rest": {"Ga–F": -3}, "its_ligands": "It had 3 of its 3 ligands already.", "atoms_tried": 12, "largest_move_of_the_rest_Å": 1.73}, {"leaves_as": "NH₃(g)", "its_unpaired_electrons_in_r²SCAN+rVV10": 0, "energy_eV": {"r²SCAN+rVV10": 2.17, "RPBE": 1.31, "rev-vdW-DF2": 1.9, "HSE06": 1.99}, "methods_on_the_sign": "they agree", "bonds_cut": {"Ga–N": 1}, "net_bonds_gained_by_the_rest": {"Ga–F": 4}, "its_ligands": "It had 3 of its 3 ligands already.", "atoms_tried": 2, "largest_move_of_the_rest_Å": 1.86}]}, "the_modified_layer": {"about": "All in r²SCAN+rVV10, as means over each group. For the surface's own atoms, two numbers are the values before and after the modification. Bonds are judged by distance. A back bond joins two of the starting surface's atoms, other than H and terminal groups, and counts as broken once it's 25% longer or another atom has gone into it. ICOHP (more negative for a stronger covalent bond, and not a bond energy) and the bond order ICOBI come from our DFT code's own, still provisional projection, and compare only between bonds of the same elements. Bader's charges are left out where their basins are in doubt. Löwdin's depend on the projection, and show only trends. The starting surface already has atoms like the added ones, so which count as added, here and in the structure, goes only by matching their places, and differs from the net change. That also counts any contact that has only slipped across our limit for a bond, with hardly a move.", "added_atoms": [{"atoms": "2 F, bonded to 2 Ga", "height_over_those_Å": 1.28, "Bader_charge_e": -0.75, "Löwdin_charge_e": -0.44, "F–Ga": {"length_Å": 1.992, "range_Å": [1.94, 2.04], "ICOHP_eV": -3.9, "ICOBI": 0.37}}, {"atoms": "1 F, bonded to 1 Ga and 1 H", "height_over_those_Å": 0.87, "Bader_charge_e": -0.74, "Löwdin_charge_e": -0.38, "F–Ga": {"length_Å": 1.945, "ICOHP_eV": -4.36, "ICOBI": 0.38}, "F–H": {"length_Å": 1.077, "ICOHP_eV": -6.64, "ICOBI": 0.45}}, {"atoms": "1 F, bonded to 3 Ga, with at least one of those over 0.6 Å above it", "height_over_those_Å": -0.17, "Bader_charge_e": -0.81, "Löwdin_charge_e": -0.42, "F–Ga": {"length_Å": 2.153, "range_Å": [1.89, 2.3], "ICOHP_eV": -2.75, "ICOBI": 0.23}}, {"atoms": "3 H, bonded to 1 N", "height_over_those_Å": 0.34, "Bader_charge_e": 0.48, "Löwdin_charge_e": 0.36, "H–N": {"length_Å": 1.022, "ICOHP_eV": -8.88, "ICOBI": 0.82}}, {"atoms": "1 H, bonded to 1 F", "height_over_those_Å": 0.09, "Bader_charge_e": 0.74, "Löwdin_charge_e": 0.46, "H–F": {"length_Å": 1.077, "ICOHP_eV": -6.64, "ICOBI": 0.45}}], "net_change_in_the_count_of_F_atoms, by_their_bonds_to_atoms_other_than_H": {"F with 1": 2, "F with 2": 1, "F with 3": 1}, "lowest_and_highest_added_atom_over_the_starting_top_Å": [-2.72, 0.66], "mean_distance_to_the_nearest_like_added_atom_Å": {"F": 3.86, "H": 1.99}, "the_surface's_atoms": [{"atoms": "6 Ga, bonded to 1 F of the added atoms", "rise_Å": 0.1, "Bader_charge_e": [1.78, 1.84], "change_of_Löwdin_charge_e": 0.04, "back_bonds_an_atom": {"before": 4.2, "kept": 3.3, "broken": 0.8, "new": {"F": 0.5}}, "kept_back_bonds": {"to": "F, N", "length_Å": [1.965, 2.009], "ICOHP_eV": [-5.26, -5.06], "ICOBI": [0.599, 0.578]}}, {"atoms": "1 Ga, bonded to 2 F of the added atoms", "rise_Å": 0.32, "Bader_charge_e": [1.8, 1.97], "change_of_Löwdin_charge_e": 0.12, "back_bonds_an_atom": {"before": 4.0, "kept": 3.0, "broken": 1.0, "new": {"F": 1.0}}, "kept_back_bonds": {"to": "F, N", "length_Å": [1.945, 1.978], "ICOHP_eV": [-5.28, -4.92], "ICOBI": [0.583, 0.53]}}, {"atoms": "1 lifted N, bonded to 3 H of the added atoms", "rise_Å": 2.75, "Bader_charge_e": [-1.67, -1.22], "change_of_Löwdin_charge_e": 0.22, "back_bonds_an_atom": {"before": 4.0, "kept": 0.0, "broken": 4.0, "new": {"Ga": 1.0}}}], "broken_back_bonds_in_the_cell": 6}, "levels_eV": {"about": "The edges are the highest filled and lowest empty levels on the mesh, from the vacuum over the top face. The whole slab's are often states of its untreated back, so the upper half's take only levels with a third or more of their weight above about the starting slab's middle, and can jump by 1 eV or more as a level crosses that share. They are a thin slab's, which may be surface states, and aren't the bulk's ionisation energy or electron affinity.", "edges": {"r²SCAN+rVV10": {"before": {"whole_slab": [-8.38, -5.87], "upper_half": [-8.38, -5.87]}, "after": {"whole_slab": [-7.63, -5.04], "upper_half": [-7.63, -5.04]}}, "HSE06": {"before": {"whole_slab": [-8.98, -5.65], "upper_half": [-8.98, -4.97]}, "after": {"whole_slab": [-8.25, -4.88], "upper_half": [-8.25, -4.13]}}}, "rise_of_the_vacuum_level_over_the_held_atoms'_potential": {"r²SCAN+rVV10": -0.76, "RPBE": -0.75, "rev-vdW-DF2": -0.77, "HSE06": -0.72}}, "other_structures": {"others_that_r²SCAN+rVV10_relaxed_to_within_0.01_to_0.2_eV_a_cell": 5, "some_with_other_sites_or_bonds (which needn't be the next lowest)": [{"r²SCAN+rVV10_energy_above_this_one_eV_a_cell": 0.04, "added_atoms": "3 H bonded to 1 N; 2 F bonded to 2 Ga; 1 F bonded to 1 Ga; 1 F bonded to 3 Ga, with at least one of those over 0.6 Å above it; 1 H bonded to 2 F. Broken bonds of the surface's own: 6. New ones: 2."}, {"r²SCAN+rVV10_energy_above_this_one_eV_a_cell": 0.06, "added_atoms": "3 H bonded to 1 N; 1 F bonded to 1 Ga; 1 F bonded to 1 Ga and 1 H; 1 F bonded to 2 Ga; 1 F bonded to 3 Ga, with at least one of those over 0.6 Å above it; 1 H bonded to 2 F. Broken bonds of the surface's own: 6. New ones: 3."}, {"r²SCAN+rVV10_energy_above_this_one_eV_a_cell": 0.4, "added_atoms": "4 H bonded to 1 N; 3 F bonded to 2 Ga, with at least one of those over 0.6 Å above it; 1 F bonded to 1 Ga. Broken bonds of the surface's own: 10."}]}, "structure": {"about": "Relaxed in r²SCAN+rVV10, in Cartesian Å, and without its 57 deepest atoms.", "cell": [[11.006, 0.0, 0.0], [-5.503, 9.531, 0.0], [0.0, 0.0, 31.0]], "added": ["H -1.43 5.15 13.84", "H -0.60 3.72 13.66", "H 0.22 5.18 13.59", "H 2.99 4.19 13.29", "F 3.92 4.72 13.20", "F 3.18 8.30 12.87", "F 2.87 1.08 12.75", "F 6.40 1.63 10.45"], "others": ["N -0.66 4.70 13.36", "F 1.96 3.54 13.14", "F 1.52 6.25 13.13", "F -0.50 1.81 13.10", "F -1.58 7.72 13.06", "F 7.75 4.74 12.86", "F 5.70 6.64 12.72", "F 5.63 2.82 12.54", "F 5.72 0.28 12.54", "F 7.86 1.59 12.53", "Ga 2.00 9.35 11.73", "Ga 4.45 1.52 11.65", "Ga 7.36 3.31 11.65", "Ga 4.60 7.87 11.47", "Ga 7.25 6.31 11.46", "Ga -0.92 7.95 11.41", "Ga -0.94 4.78 11.40", "Ga 10.05 1.59 11.38", "Ga 4.57 4.71 11.37", "Ga 1.83 6.33 11.36", "Ga 1.80 3.17 11.30", "Ga 1.95 0.09 11.26", "N 0.95 7.95 10.80", "N -4.53 8.02 10.80", "N 9.12 3.20 10.77", "N -1.89 6.34 10.77", "N 3.66 3.11 10.76", "N 3.67 6.32 10.75", "N 3.70 9.52 10.74", "N 0.90 1.60 10.71", "N 6.37 4.73 10.71", "N 0.89 4.76 10.71", "N -1.75 9.52 10.64", "Ga 0.92 7.95 8.85", "Ga 9.16 3.19 8.83", "Ga -1.85 6.35 8.82", "Ga 3.68 9.53 8.82", "Ga -4.58 7.96 8.82", "Ga 3.67 3.16 8.81", "Ga 3.67 6.35 8.80", "Ga 6.40 4.77 8.80", "Ga 0.90 4.77 8.77", "Ga 0.91 1.59 8.77", "Ga -1.80 9.52 8.75", "Ga 6.43 1.59 8.57", "N 4.60 7.94 8.16", "N 7.32 6.36 8.15", "N 1.83 6.37 8.15", "N 10.08 1.60 8.14", "N -0.93 4.76 8.14", "N 1.84 9.52 8.14", "N -0.90 7.92 8.14", "N 4.57 4.75 8.14", "N 1.84 3.18 8.14", "N 1.84 0.01 8.13", "N 7.34 3.19 8.13", "N 4.59 1.59 8.12"]}, "run_times": ["r²SCAN+rVV10 relaxation of the starting surface in our DFT code, with other functionals' single points (114 atoms): 426 s on 16 vCPUs (AMD EPYC).", "r²SCAN+rVV10 relaxations of a gas in our DFT code, with other functionals' single points, 3 runs (2 to 4 atoms): 56 to 1,851 s each on 8 vCPUs (AMD EPYC, Intel Xeon).", "relaxations with the treatment undone, on the learned potential PET-MAD-S (1.6): 33 s on 16 vCPUs (AMD EPYC 9755).", "HSE06 single points in our DFT code, from r²SCAN+rVV10's states, 2 runs (114 to 122 atoms): 50 to 87 s each on one H100.", "basin hopping on the learned potentials PET-MAD-XS and PET-MAD-S (1.6), 4 runs (122 atoms): 1,981 to 2,612 s each on 16 vCPUs (AMD EPYC, Intel Xeon).", "random changes to structures, with no calculation: 8 s on 4 vCPUs (Intel Xeon).", "relaxations with a learned potential, and not DFT, 4 runs (122 atoms): 2 to 29 s each on one shared H100.", "r²SCAN+rVV10 relaxations of a coverage's candidates in our DFT code, with other functionals' single points, 3 runs (122 atoms): 889 to 4,121 s each on 16 vCPUs (AMD EPYC 9755, Intel Xeon).", "r²SCAN+rVV10 relaxations of the surfaces that products leave behind, in our DFT code, with other functionals' single points (118 atoms): 2,521 s on 16 vCPUs (Intel Xeon)."]}